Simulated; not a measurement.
{"formula": "Cu3Sb", "space_group": "Pmmn", "property": "Mössbauer parameters", "of": {"nucleus": "121Sb"}, "method": {"name": "r²SCAN", "program": "dft", "known_error": "In our tests its isomer shifts missed 16 measured ones by 0.5 mm/s on average, and its quadrupole couplings missed 83 measured ones of various elements, three of them Sb's, by 10% in the median."}, "notes": ["The parameters are for atoms at rest. Velocities are for the γ ray of 37.13 keV. The coupling is eQVzz, for the ground level's tabulated quadrupole moment Q of −543 mb (Stone, IAEA, INDC(NDS)-0833, 2021).", "The isomer shift is against InSb, from the density at the nucleus by a straight line that is fitted to the measured shifts of 16 sites. In our tests that line put InSb itself at +0.47 mm/s, and not at zero. How well it ranks similar crystals hasn't been tested.", "Spin–orbit coupling is left out, which can move the gradients at and beside Sb. In our tests it moved some heavy elements' by next to nothing, and Bi's in Bi₂Se₃ by over half.", "The remaining notes are on the crystal's structure and ground state.", "A real form can lie above another if it is made at high pressure or temperature. DFT can also misrank two forms, as r²SCAN puts rutile above anatase, and hcp Co above bcc."], "caution": "The crystal's structure or ground state is in some doubt; see the notes after the results.", "structure": {"origin_choice": 2, "cell": {"a": 4.243, "b": 5.447, "c": 5.054}, "sites": [["Cu", "2a", 0.25, 0.25, 0.2171], ["Cu", "4e", 0.25, 0.504, 0.6452], ["Sb", "2b", 0.25, 0.75, 0.1594]], "relaxed_in": "r²SCAN", "starting_structure": "a calculated one from the Materials Project"}, "values": {"sites": {"Sb": {"isomer_shift_mm_per_s": 0.1, "quadrupole_coupling_mm_per_s": -4.17, "Vzz_1e21_V_per_m2": 9.51, "asymmetry": 0.44, "Vzz_axis": "along c"}}}, "ground_state": {"method": "r²SCAN", "program": "dft", "energy_above_hull_meV_per_atom": 101, "magnetic_order": "none"}, "notes_on_the_results": {"notes": ["By Löwdin's projections, Sb's valence shell holds 1.75 s and 3.98 p electrons, of which the p orbital along the axis of Vzz holds 1.29 electrons, and the two across it 1.35 each on average. These counts move charge from anions to cations, so they compare only between sites with like neighbours, and to about 0.03 electron. In our tests an imbalance of under 0.2 electron followed the gradient poorly. In a few test crystals an s electron was worth about −19 mm/s of shift, and a p electron +1.", "The remaining notes are on the crystal's structure and ground state.", "Another structure of this formula, one built by analogy with a form of Cu₃As, in space group I-43d, lies 11 meV per atom below the crystal."]}, "run_times": {"this_property": ["r²SCAN single point with electric field gradients, 2 runs (8 atoms): 15 s (1,584 k-points) and 19 s (3,388 k-points) on 16 vCPUs (AMD EPYC).", "r²SCAN single point (8 atoms, 756 k-points): 36 s on 4 vCPUs (AMD EPYC).", "Together these used 11 vCPU-minutes."]}}